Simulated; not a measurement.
{"formula": "Mg3IrCu", "space_group": "Cmcm", "property": "plasma frequency and Fermi velocity", "method": {"name": "r²SCAN", "program": "The DFT code and BoltzTraP2 26.3.1", "known_error": "In our tests on 28 metals, its plasma frequencies missed the measured ones by 13% in the median and were mostly too high, most of all in the magnets Fe and FeSn, at 1.7 and 2.6 times the measured."}, "notes": ["BoltzTraP2 interpolated the bands from 572 irreducible k-points. The sums over the Fermi surface are at 300 K, without spin–orbit coupling. The plasma frequency is Drude's, unscreened. All electrons are taken to have one mean free path λ, which isn't calculated. Correlations that make electrons heavier are left out."], "values": {"plasma_frequency_eV": 5.3, "rms_fermi_velocity_1e5_m_per_s": 7.07, "resistivity_times_mean_free_path_1e-16_ohm_m2": 13.4, "lowest_plasma_frequency_eV": 4.72, "highest_plasma_frequency_eV": 5.6, "resistivity_times_mean_free_path_along_best_axis_1e-16_ohm_m2": 11.7, "resistivity_times_mean_free_path_along_worst_axis_1e-16_ohm_m2": 18.9}, "structure": {"cell": {"a": 4.461, "b": 16.319, "c": 4.457}, "sites": [["Mg", "4c", 0, 0.0653, 0.25], ["Mg", "4c", 0, 0.2492, 0.25], ["Mg", "4c", 0, 0.4309, 0.25], ["Ir", "4c", 0, 0.8453, 0.25], ["Cu", "4c", 0, 0.6613, 0.25]], "relaxed_in": "r²SCAN", "starting_structure": "a calculated one from the Alexandria database"}, "ground_state": {"method": "r²SCAN", "program": "dft", "energy_above_hull_meV_per_atom": 66, "magnetic_order": "none"}, "notes_on_the_results": {"notes": ["The plasma frequency is 5.60 eV along c, 5.53 along a and 4.72 along b, with a root mean square of 5.30. On their own k-mesh, these sums have 0.35 states per eV and atom at the Fermi level.", "The resistivity times λ is 11.7 × 10⁻¹⁶ Ω m² along c, 11.7 along a and 18.9 along b, with a harmonic mean of 13.4."]}, "run_times": {"this_property": ["r²SCAN single point with band energies, 5 runs (10 atoms, 280 k-points): from 8 s (bands at 88 k-points) to 16 s (bands at 320 k-points) on 16 vCPUs (AMD EPYC), summing to 56 s.", "BoltzTraP2, band interpolation and Boltzmann transport, 3 runs (10 atoms, 7 bands): from 11 s (88 irreducible k-points) to 13 s (572 irreducible k-points) on 4 vCPUs (AMD EPYC), summing to 35 s.", "Together these used 17 vCPU-minutes."]}}